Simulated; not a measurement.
{"series": "Ions by the loss of NMe2 from Ti(NMe2)2(OH)ₙ, in the gas", "what_changes": "the number of OH ligands, n", "about": "These values are gathered from the members' own records, and the series may have further members that aren't given here. A pair of members is compared in the methods that have both. The methods disagree on it if two put it in opposite orders, each by more than any stated margin, and it's otherwise too close to tell if one is within that margin. Signs are counted likewise. A percentage is null where the mean size is within the margin. Agreement between methods doesn't show that they're right.", "quantities": [{"quantity": "the threshold at 0 K of dissociative attachment, with the electron on what is lost, in eV", "methods_and_checks": ["A threshold is the least energy that an electron has to bring for the parts at rest, with no barrier or resonance calculated, and a negative one means that the step gives out energy. Single points in PySCF, in a triple-zeta basis with diffuse functions (quadruple zeta for CCSD(T)), on ωB97X-D3(BJ) structures, with a shared spin–orbit shift and, unless the value is vertical, zero-point energy. A member may never have been made. Each ion has the lowest form that any start reached. Other isomers weren't searched for, and may lie lower. Thresholds of attachment aren't checked against measurements."], "members": [{"member": "e⁻ + Ti(NMe2)2 → Ti(NMe2) + NMe2⁻", "note": "The doublet of Ti(NMe2) lies too close to its quartet to be sure of its spin.", "ωB97M-V": 2.99, "PBE0-D3(BJ)": 3.03, "r²SCAN-D4": 3.08, "B2GP-PLYP-D3(BJ)": 3.16, "CCSD(T)": 3.29}, {"member": "e⁻ + Ti(NMe2)2(OH) → Ti(NMe2)(OH) + NMe2⁻", "ωB97M-V": 3.05, "PBE0-D3(BJ)": 3.04, "r²SCAN-D4": 3.05, "B2GP-PLYP-D3(BJ)": 3.16}, {"member": "e⁻ + Ti(NMe2)2(OH)2 → Ti(NMe2)(OH)2 + NMe2⁻", "ωB97M-V": 2.45, "PBE0-D3(BJ)": 2.56, "r²SCAN-D4": 2.69, "B2GP-PLYP-D3(BJ)": 2.78}], "agreement": {"margin": 0.05, "all methods": {"on_each_member's_sign": {"agree": 3, "disagree": 0}, "on_each_pair's_order": {"agree": 2, "disagree": 0, "too_close_to_tell": 1}}, "PBE0-D3(BJ) against ωB97M-V": {"on_each_member's_sign": {"agree": 3, "disagree": 0}, "on_each_pair's_order": {"agree": 2, "disagree": 0, "too_close_to_tell": 1}, "mean_difference": 0.0467, "mean_absolute_difference_as_percent_of_the_mean_size": 1.9, "mean_absolute_difference_in_changes_between_members_as_percent_of_their_mean_size": 20.0}, "r²SCAN-D4 against ωB97M-V": {"on_each_member's_sign": {"agree": 3, "disagree": 0}, "on_each_pair's_order": {"agree": 2, "disagree": 0, "too_close_to_tell": 1}, "mean_difference": 0.11, "mean_absolute_difference_as_percent_of_the_mean_size": 3.9, "mean_absolute_difference_in_changes_between_members_as_percent_of_their_mean_size": 40.0}, "B2GP-PLYP-D3(BJ) against ωB97M-V": {"on_each_member's_sign": {"agree": 3, "disagree": 0}, "on_each_pair's_order": {"agree": 2, "disagree": 0, "too_close_to_tell": 1}, "mean_difference": 0.203, "mean_absolute_difference_as_percent_of_the_mean_size": 7.2, "mean_absolute_difference_in_changes_between_members_as_percent_of_their_mean_size": 36.7}}}, {"quantity": "the threshold at 0 K of dissociative ionisation, in eV", "methods_and_checks": ["A threshold is the least energy that an electron has to bring for the parts at rest, with no barrier or resonance calculated, and a negative one means that the step gives out energy. Single points in PySCF, in a triple-zeta basis with diffuse functions (quadruple zeta for CCSD(T)), on ωB97X-D3(BJ) structures, with a shared spin–orbit shift and, unless the value is vertical, zero-point energy. A member may never have been made. Each ion has the lowest form that any start reached. Other isomers weren't searched for, and may lie lower. The check that follows covers only the members that are marked as within it. On 16 measured thresholds of dissociative ionisation (of halomethanes, three hydrides and three carbonyls), ωB97M-V is off by a mean of 0.25 eV (2.1%), which passes the limit of 3% that was set beforehand, as do its trends."], "members": [{"member": "e⁻ + Ti(NMe2)2 → Ti(NMe2)⁺ + NMe2 + 2 e⁻", "note": "ωB97M-V is 0.45 eV from CCSD(T) for this value, so the main value is unsure. In B2GP-PLYP-D3(BJ), Ti(NMe2)⁺ slid away from the electronic state that it started in.", "ωB97M-V": 9.26, "PBE0-D3(BJ)": 9.32, "r²SCAN-D4": 9.34, "B2GP-PLYP-D3(BJ)": 9.51, "CCSD(T)": 9.72}, {"member": "e⁻ + Ti(NMe2)2(OH) → Ti(NMe2)(OH)⁺ + NMe2 + 2 e⁻", "ωB97M-V": 9.63, "PBE0-D3(BJ)": 9.58, "r²SCAN-D4": 9.6, "B2GP-PLYP-D3(BJ)": 9.71}, {"member": "e⁻ + Ti(NMe2)2(OH)2 → Ti(NMe2)(OH)2⁺ + NMe2 + 2 e⁻", "ωB97M-V": 9.57, "PBE0-D3(BJ)": 9.49, "r²SCAN-D4": 9.44, "B2GP-PLYP-D3(BJ)": 9.59}], "agreement": {"margin": 0.05, "all methods": {"on_each_member's_sign": {"agree": 3, "disagree": 0}, "on_each_pair's_order": {"agree": 3, "disagree": 0}}, "PBE0-D3(BJ) against ωB97M-V": {"on_each_member's_sign": {"agree": 3, "disagree": 0}, "on_each_pair's_order": {"agree": 3, "disagree": 0}, "mean_difference": -0.0233, "mean_absolute_difference_as_percent_of_the_mean_size": 0.7, "mean_absolute_difference_in_changes_between_members_as_percent_of_their_mean_size": 37.8}, "r²SCAN-D4 against ωB97M-V": {"on_each_member's_sign": {"agree": 3, "disagree": 0}, "on_each_pair's_order": {"agree": 3, "disagree": 0}, "mean_difference": -0.0267, "mean_absolute_difference_as_percent_of_the_mean_size": 0.8, "mean_absolute_difference_in_changes_between_members_as_percent_of_their_mean_size": 56.8}, "B2GP-PLYP-D3(BJ) against ωB97M-V": {"on_each_member's_sign": {"agree": 3, "disagree": 0}, "on_each_pair's_order": {"agree": 3, "disagree": 0}, "mean_difference": 0.117, "mean_absolute_difference_as_percent_of_the_mean_size": 1.2, "mean_absolute_difference_in_changes_between_members_as_percent_of_their_mean_size": 62.2}}}, {"quantity": "the threshold at 0 K of dissociative attachment, with the electron on what remains, in eV", "methods_and_checks": ["A threshold is the least energy that an electron has to bring for the parts at rest, with no barrier or resonance calculated, and a negative one means that the step gives out energy. Single points in PySCF, in a triple-zeta basis with diffuse functions (quadruple zeta for CCSD(T)), on ωB97X-D3(BJ) structures, with a shared spin–orbit shift and, unless the value is vertical, zero-point energy. A member may never have been made. Each ion has the lowest form that any start reached. Other isomers weren't searched for, and may lie lower. Thresholds of attachment aren't checked against measurements."], "members": [{"member": "e⁻ + Ti(NMe2)2 → Ti(NMe2)⁻ + NMe2", "ωB97M-V": 2.69, "PBE0-D3(BJ)": 2.86, "r²SCAN-D4": 3.0, "B2GP-PLYP-D3(BJ)": 2.93, "CCSD(T)": 2.94}, {"member": "e⁻ + Ti(NMe2)2(OH) → Ti(NMe2)(OH)⁻ + NMe2", "note": "In the reference determinant of B2GP-PLYP-D3(BJ), Ti(NMe2)(OH)⁻ is a mixture of spins (⟨S²⟩ is 1.30, against 0.75 for a pure doublet), which makes B2GP-PLYP-D3(BJ) less sure.", "ωB97M-V": 3.08, "PBE0-D3(BJ)": 3.16, "r²SCAN-D4": 3.22, "B2GP-PLYP-D3(BJ)": 3.38}, {"member": "e⁻ + Ti(NMe2)2(OH)2 → Ti(NMe2)(OH)2⁻ + NMe2", "note": "The methods disagree on the spin of Ti(NMe2)(OH)2⁻: the triplet is lower in PBE0-D3(BJ), by up to 0.04 eV. The relaxed Ti(NMe2)(OH)2⁻ is taken as the singlet in every method.", "ωB97M-V": 2.87, "PBE0-D3(BJ)": 3.01, "r²SCAN-D4": 3.06, "B2GP-PLYP-D3(BJ)": 3.18}], "agreement": {"margin": 0.05, "all methods": {"on_each_member's_sign": {"agree": 3, "disagree": 0}, "on_each_pair's_order": {"agree": 3, "disagree": 0}}, "PBE0-D3(BJ) against ωB97M-V": {"on_each_member's_sign": {"agree": 3, "disagree": 0}, "on_each_pair's_order": {"agree": 3, "disagree": 0}, "mean_difference": 0.13, "mean_absolute_difference_as_percent_of_the_mean_size": 4.5, "mean_absolute_difference_in_changes_between_members_as_percent_of_their_mean_size": 23.1}, "r²SCAN-D4 against ωB97M-V": {"on_each_member's_sign": {"agree": 3, "disagree": 0}, "on_each_pair's_order": {"agree": 3, "disagree": 0}, "mean_difference": 0.213, "mean_absolute_difference_as_percent_of_the_mean_size": 7.4, "mean_absolute_difference_in_changes_between_members_as_percent_of_their_mean_size": 43.6}, "B2GP-PLYP-D3(BJ) against ωB97M-V": {"on_each_member's_sign": {"agree": 3, "disagree": 0}, "on_each_pair's_order": {"agree": 3, "disagree": 0}, "mean_difference": 0.283, "mean_absolute_difference_as_percent_of_the_mean_size": 9.8, "mean_absolute_difference_in_changes_between_members_as_percent_of_their_mean_size": 17.9}}}]}